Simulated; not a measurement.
{"subject": "A step of wet etching: the Ge–O bond of Ge(GeH₃)₃–OGeH₃, attacked in water by HCl, with 3 further water molecules", "context": "The cluster is a free molecule that stands for one site of germanium's native oxide, with no lattice to hold it. The etchant is met in hydrochloric acid and the SC-2 clean. Clusters and etchants are crossed systematically, so this needn't be a workable etch, and one step's rate isn't a film's etch rate.", "cluster_smiles": "[GeH3][Ge:1]([GeH3])([GeH3])[O:2][GeH3]", "etchant_smiles": "[ClH:3]", "numbered_atoms": "1 is the centre, 2 leaves it, and 3 or an atom like it attacks. Protons on N, O, S and halogens are free to move, so the names are of the starting forms.", "total_charge": 0, "method": {"search": "A learned potential (OrbMol-v2), with a correction for the solvent that we fitted to DFT, searched at random for the complexes, intermediates and saddles, with protons passing directly or by way of the other molecules. It kept only paths on which the named etchant breaks the named bond, though a water may bind the centre too, and which leave the cluster's other bonds whole. So an attack by another of the molecules, on another bond or on a capping group may be faster. Most of that search ran on a quicker network that we taught to copy the potential, which then refined the lowest. All structures are closed shells, so no path by way of radicals, or of the solid's own electrons and holes, was searched.", "structures_and_vibrations": "B3LYP-D4 in PySCF, in a C-PCM continuum of water with SMD's radii (but at least 2 Å for metals), then converged the lowest candidates, followed each saddle downhill to both its ends by relaxations in short steps, and gave the vibrations, by differences of its forces. Its basis is def2-SVP on H to F, and def2-TZVP on heavier atoms without the main groups' f functions, with diffuse functions on N, chalcogens and halogens. Every structure, vibration and energy here is from DFT or beyond. ", "energies": "Final energies are single points by PySCF, in the def2-TZVPD basis with density fitting, in SMD's continuum of water at 25 °C, with SMD18's radii for Br and I and at least 2 Å for each metal. Elements past Kr have def2's scalar-relativistic core potentials, and there is no other relativity, no spin–orbit coupling and no counterpoise correction. The second continuum is C-PCM, with 1.2 times the van der Waals radii (1.32 Å for H, and at least 2.4 Å for metals) and no surface tensions. The values in a vacuum are on the same structures. There most ions with two or more negative charges don't bind their last electrons, which only the basis holds in.", "charges_and_bond_orders": "Charges, Wiberg's bond orders (both in intrinsic atomic orbitals) and frontier levels are ωB97M-V's in SMD. Atoms are numbered by their lines in that point's own structure, and angles are in degrees.", "free_energies": "A free energy adds to each method's energy the zero-point and thermal terms of a rigid rotor and harmonic oscillator, with Grimme's free-rotor entropy for soft modes, at 1 mol/L. Each state is the lowest arrangement that was found for it, with no symmetry number or entropy of conformers, so values are for one bond. Changes of conformer and of hydrogen bonds, the moves of protons away from an intermediate's centre or within the reactants' and products' complexes, and a metal's uptake of water are all taken to be fast.", "barriers_and_rates": "The barrier is the largest rise in free energy along the path, from the separate reactants, their complex, or any intermediate that is reached before that rise's top. B3LYP-D4, with estimated thermal terms, judges which minima off the path are so reached. But where such a minimum seemed deep enough to raise the barrier, and its way in lay within about 30 kJ/mol of that top, ωB97M-V at 25 °C settles it for all methods. Every method's barrier is along the path that is lowest by ωB97M-V, which needn't be its own lowest. Rates are Eyring's, with no tunnelling or recrossing. The continuum is that of pure water at 25 °C at every temperature, which is a rough stand-in for a hot or concentrated bath, and its own entropy is counted in the energy. Bringing molecules together costs a gas's entropy here, so a barrier from the separate reactants probably grows too fast with temperature, by roughly 15 kJ/mol in 100 K, and these rates give no reliable activation energy."}, "known_errors": "These calculations missed their check against measurements, in every method. On 31 measured rates of molecules in water, ωB97M-V's barriers are 13 kJ/mol (17%) off on average, which is over a hundredfold in rate. It orders 49 of 53 clearly different pairs of molecules' rates rightly, but its differences are about as far off as the measured ones are large. Against 19 etch rates of Si, Ge and their compounds, each taken as one site's barrier, it's 27 kJ/mol (30%) off, and orders only 16 of 21 clear pairs rightly, so it doesn't predict selectivities. Its 22 activation energies are 30 kJ/mol (51%) too low on average. No molecule tested an oxidation, fluoride's attack on Si, or any bond of Si or Ge but Si–O, and nothing tested HfO₂, ZrO₂, a low-k film or any III–V compound but AlN. In our own tests, three new searches in place of the one, with an earlier and less thorough way of following them up, moved 102 barriers by 4 kJ/mol (6%) on average, 13 of them by over 10, and by at most 26. Converging and vibrating the structures again in a triple-zeta basis on every atom moved 21 smaller cases' barriers by 1.2 kJ/mol (1.4%) on average, and by at most 4. The forces leave out the grid's response. Adding it, on a finer grid, moved 34 structures' free energies by 0.3 kJ/mol on average (0.4% of a typical barrier), and by at most 3.", "separate_reactants": {"about": "The zero of every level is the cluster alone at 1 mol/L, and the etchant together with its waters at 1 mol/L, each in the continuum. That leaves out the coming together of Cl⁻ and H₃O⁺ from a dilute bath, whose free energy is +22 kJ/mol by ωB97M-V at 1 mol/L, from three waters round each.", "cluster": {"centre": "Ge3", "centre's_charge": 0.45, "centre's_neighbours": [{"atoms": "Ge3–O2", "group": "O(Ge), which leaves", "length_ang": 1.835, "bond_order": 0.74, "charge": -0.94, "hydrogen_bonds_accepted": 0}, {"atoms": "Ge3–Ge4", "group": "GeH₃", "length_ang": 2.442, "bond_order": 0.96, "charge": 0.28, "angle_from_the_leaving_atom": 103}, {"atoms": "Ge3–Ge5", "group": "GeH₃", "length_ang": 2.449, "bond_order": 0.95, "charge": 0.25, "angle_from_the_leaving_atom": 108}, {"atoms": "Ge3–Ge6", "group": "GeH₃", "length_ang": 2.45, "bond_order": 0.95, "charge": 0.25, "angle_from_the_leaving_atom": 108}], "highest_filled_eV": -8.904, "lowest_empty_eV": 1.01}, "etchant_with_its_waters": {"molecules": "Cl⁻ + H₃O⁺ + 2 H₂O", "highest_filled_eV": -9.665}}, "mechanism": "associative: the centre takes a new group, and the bond breaks afterwards", "lowest_path_found": [{"point": "the reactants' complex", "molecules": "Ge₅H₁₂O + Cl⁻ + H₃O⁺ + 2 H₂O", "free_energy_at_25_C_kJ_per_mol": {"ωB97M-V": 5.4, "PBE0-D3(BJ)": 1.9, "r²SCAN-D4": 7.1, "LC-ωPBE-D3(BJ)": 3.2, "ωB97M-V in C-PCM": 14.6}, "energy_without_thermal_terms_by_ωB97M-V_kJ_per_mol": -51.7, "centre": "Ge2", "centre's_charge": 0.43, "centre's_neighbours": [{"atoms": "Ge2–O5", "group": "O(Ge), which leaves", "length_ang": 1.86, "bond_order": 0.69, "charge": -0.87, "hydrogen_bonds_accepted": 1}, {"atoms": "Ge2–Ge1", "group": "GeH₃", "length_ang": 2.443, "bond_order": 0.96, "charge": 0.28, "angle_from_the_leaving_atom": 104}, {"atoms": "Ge2–Ge3", "group": "GeH₃", "length_ang": 2.446, "bond_order": 0.95, "charge": 0.27, "angle_from_the_leaving_atom": 106}, {"atoms": "Ge2–Ge4", "group": "GeH₃", "length_ang": 2.449, "bond_order": 0.96, "charge": 0.27, "angle_from_the_leaving_atom": 108}]}, {"point": "held point 1", "what": "No clearly lower saddle was found for this part, in which Ge2–Cl7 forms. So B3LYP-D4 held that bond at a series of lengths, and relaxed each structure from its neighbour, starting from an arrangement that the learned potential had searched for. This is that scan's highest point.", "scan's_lengths_ang": [2.55, 2.66, 2.81, 2.97, 3.13, 3.29, 3.45, 3.61, 3.78, 3.94], "scan's_B3LYP-D4_energies_above_a_minimum_with_the_bond_whole_kJ_per_mol": [0.4, 0.6, 2.4, 5.4, 9.0, 13.2, 17.2, 20.0, 22.2, 23.6], "free_energy_at_25_C_kJ_per_mol": {"ωB97M-V": 22.8, "PBE0-D3(BJ)": 32.6, "r²SCAN-D4": 39.6, "LC-ωPBE-D3(BJ)": 26.2, "ωB97M-V in C-PCM": 31.3}, "energy_without_thermal_terms_by_ωB97M-V_kJ_per_mol": -37.7, "centre": "Ge2", "centre's_charge": 0.39, "centre's_neighbours": [{"atoms": "Ge2–O5", "group": "OH(Ge), which leaves", "length_ang": 1.942, "bond_order": 0.57, "charge": -0.76, "hydrogen_bonds_accepted": 0}, {"atoms": "Ge2–Ge1", "group": "GeH₃", "length_ang": 2.451, "bond_order": 0.97, "charge": 0.29, "angle_from_the_leaving_atom": 102}, {"atoms": "Ge2–Ge3", "group": "GeH₃", "length_ang": 2.445, "bond_order": 0.96, "charge": 0.3, "angle_from_the_leaving_atom": 102}, {"atoms": "Ge2–Ge4", "group": "GeH₃", "length_ang": 2.446, "bond_order": 0.97, "charge": 0.3, "angle_from_the_leaving_atom": 99}, {"atoms": "Ge2–Cl7", "group": "Cl", "length_ang": 3.937, "bond_order": 0, "charge": -0.85, "hydrogen_bonds_accepted": 1, "angle_from_the_leaving_atom": 146}]}, {"point": "intermediate 1", "what": "an adduct", "molecules": "Ge₅H₁₃OCl + 3 H₂O", "free_energy_at_25_C_kJ_per_mol": {"ωB97M-V": -13.7, "PBE0-D3(BJ)": -1.6, "r²SCAN-D4": 3.9, "LC-ωPBE-D3(BJ)": -7.9, "ωB97M-V in C-PCM": -12.8}, "energy_without_thermal_terms_by_ωB97M-V_kJ_per_mol": -70.1, "centre": "Ge2", "centre's_charge": 0.28, "centre's_neighbours": [{"atoms": "Ge2–O5", "group": "OH(Ge), which leaves", "length_ang": 2.24, "bond_order": 0.29, "charge": -0.81, "hydrogen_bonds_accepted": 0}, {"atoms": "Ge2–Ge1", "group": "GeH₃", "length_ang": 2.445, "bond_order": 0.96, "charge": 0.31, "angle_from_the_leaving_atom": 88}, {"atoms": "Ge2–Ge3", "group": "GeH₃", "length_ang": 2.445, "bond_order": 0.96, "charge": 0.3, "angle_from_the_leaving_atom": 90}, {"atoms": "Ge2–Ge4", "group": "GeH₃", "length_ang": 2.442, "bond_order": 0.97, "charge": 0.3, "angle_from_the_leaving_atom": 93}, {"atoms": "Ge2–Cl7", "group": "Cl", "length_ang": 2.555, "bond_order": 0.43, "charge": -0.59, "hydrogen_bonds_accepted": 1, "angle_from_the_leaving_atom": 177}]}, {"point": "held point 2", "what": "No clearly lower saddle was found for this part, in which Ge2–O5 breaks. So B3LYP-D4 held that bond at a series of lengths, and relaxed each structure from its neighbour, starting from an arrangement that the learned potential had searched for. All of that scan lies under a minimum with the bond whole, in another arrangement, so this is that minimum, with the bond held. Any barrier between the two arrangements isn't counted.", "scan's_lengths_ang": [2.24, 2.29, 2.45, 2.61], "scan's_B3LYP-D4_energies_above_a_minimum_with_the_bond_whole_kJ_per_mol": [-2.2, -2.9, -4.2, -4.9], "free_energy_at_25_C_kJ_per_mol": {"ωB97M-V": -13.4, "PBE0-D3(BJ)": -1.4, "r²SCAN-D4": 4.2, "LC-ωPBE-D3(BJ)": -7.7, "ωB97M-V in C-PCM": -12.6}, "energy_without_thermal_terms_by_ωB97M-V_kJ_per_mol": -70.1, "centre": "Ge2", "centre's_charge": 0.28, "centre's_neighbours": [{"atoms": "Ge2–O5", "group": "OH(Ge), which leaves", "length_ang": 2.238, "bond_order": 0.29, "charge": -0.81, "hydrogen_bonds_accepted": 0}, {"atoms": "Ge2–Ge1", "group": "GeH₃", "length_ang": 2.445, "bond_order": 0.96, "charge": 0.31, "angle_from_the_leaving_atom": 88}, {"atoms": "Ge2–Ge3", "group": "GeH₃", "length_ang": 2.445, "bond_order": 0.96, "charge": 0.3, "angle_from_the_leaving_atom": 90}, {"atoms": "Ge2–Ge4", "group": "GeH₃", "length_ang": 2.442, "bond_order": 0.97, "charge": 0.3, "angle_from_the_leaving_atom": 93}, {"atoms": "Ge2–Cl7", "group": "Cl", "length_ang": 2.553, "bond_order": 0.43, "charge": -0.59, "hydrogen_bonds_accepted": 1, "angle_from_the_leaving_atom": 177}]}, {"point": "the products' complex", "molecules": "Ge₄H₉Cl + GeH₄O + 3 H₂O", "free_energy_at_25_C_kJ_per_mol": {"ωB97M-V": -16.6, "PBE0-D3(BJ)": -7.7, "r²SCAN-D4": -0.7, "LC-ωPBE-D3(BJ)": -12.7, "ωB97M-V in C-PCM": -12.6}, "energy_without_thermal_terms_by_ωB97M-V_kJ_per_mol": -73.5, "centre": "Ge2", "centre's_charge": 0.25, "centre's_neighbours": [{"atoms": "Ge2–O5", "group": "OH(Ge), which leaves", "length_ang": 2.713, "bond_order": 0.1, "charge": -0.82, "hydrogen_bonds_accepted": 1}, {"atoms": "Ge2–Ge1", "group": "GeH₃", "length_ang": 2.441, "bond_order": 0.96, "charge": 0.31}, {"atoms": "Ge2–Ge3", "group": "GeH₃", "length_ang": 2.446, "bond_order": 0.96, "charge": 0.3}, {"atoms": "Ge2–Ge4", "group": "GeH₃", "length_ang": 2.442, "bond_order": 0.97, "charge": 0.3}, {"atoms": "Ge2–Cl7", "group": "Cl", "length_ang": 2.347, "bond_order": 0.66, "charge": -0.49, "hydrogen_bonds_accepted": 0}]}], "barrier": {"at_25_C_kJ_per_mol": {"ωB97M-V": 22.8, "PBE0-D3(BJ)": 32.6, "r²SCAN-D4": 39.6, "LC-ωPBE-D3(BJ)": 26.2, "ωB97M-V in C-PCM": 31.3}, "range_over_the_methods_kJ_per_mol": 16.8, "that_range_as_percent_of_ωB97M-V's_barrier": 74, "by_ωB97M-V_it_runs": "from the separate reactants to held point 1", "its_parts_by_ωB97M-V_kJ_per_mol": {"energy_in_a_vacuum": -25.0, "the_continuum": -12.7, "zero_point_energy": 7.1, "thermal_enthalpy": 2.9, "minus_T_times_entropy": 50.5}, "the_same_rise_by_the_structures'_B3LYP-D4_kJ_per_mol": 23.4}, "rates": [{"celsius": 25, "barrier_by_ωB97M-V_kJ_per_mol": 22.8, "log10_of_the_rate_per_second_with_1_mol_per_L_of_etchant_with_its_parts_together": {"ωB97M-V": 8.8, "PBE0-D3(BJ)": 7.1, "r²SCAN-D4": 5.9, "LC-ωPBE-D3(BJ)": 8.2, "ωB97M-V in C-PCM": 7.3}}, {"celsius": 80, "barrier_by_ωB97M-V_kJ_per_mol": 32.5, "log10_of_the_rate_per_second_with_1_mol_per_L_of_etchant_with_its_parts_together": {"ωB97M-V": 8.1, "PBE0-D3(BJ)": 6.6, "r²SCAN-D4": 5.6, "LC-ωPBE-D3(BJ)": 7.5, "ωB97M-V in C-PCM": 6.8}}], "another_path": {"mechanism": "direct: no adduct of the new group was found to lie on the path", "points": ["the reactants' complex", {"point": "saddle 1", "what": "Between the two ends of its descents, Ge2–Cl7 forms, Ge2–O5 breaks, H25 moves from O8 to O5 and H27 moves from O9 to O8.", "unstable_mode_per_cm": "353i", "that_mode_mostly_changes": ["O8–H27", "O9–H27"], "free_energy_at_25_C_kJ_per_mol": {"ωB97M-V": 26.1, "PBE0-D3(BJ)": 30.1, "r²SCAN-D4": 30.2, "LC-ωPBE-D3(BJ)": 25.8, "ωB97M-V in C-PCM": 29.4}, "energy_without_thermal_terms_by_ωB97M-V_kJ_per_mol": -31.7, "centre": "Ge2", "centre's_charge": 0.38, "centre's_neighbours": [{"atoms": "Ge2–O5", "group": "O(Ge), which leaves", "length_ang": 1.928, "bond_order": 0.57, "charge": -0.88, "hydrogen_bonds_accepted": 2}, {"atoms": "Ge2–Ge1", "group": "GeH₃", "length_ang": 2.439, "bond_order": 0.96, "charge": 0.28, "angle_from_the_leaving_atom": 101}, {"atoms": "Ge2–Ge3", "group": "GeH₃", "length_ang": 2.44, "bond_order": 0.97, "charge": 0.28, "angle_from_the_leaving_atom": 101}, {"atoms": "Ge2–Ge4", "group": "GeH₃", "length_ang": 2.439, "bond_order": 0.96, "charge": 0.28, "angle_from_the_leaving_atom": 101}, {"atoms": "Ge2–Cl7", "group": "Cl", "length_ang": 3.018, "bond_order": 0.15, "charge": -0.81, "hydrogen_bonds_accepted": 0, "angle_from_the_leaving_atom": 179}], "other_changing_bonds": [{"atoms": "O5–H25", "length_ang": 1.575, "bond_order": 0.17}, {"atoms": "O8–H25", "length_ang": 1.02, "bond_order": 0.67}, {"atoms": "O8–H27", "length_ang": 1.277, "bond_order": 0.36}, {"atoms": "O9–H27", "length_ang": 1.151, "bond_order": 0.48}]}, "the products' complex"], "barrier_at_25_C_kJ_per_mol": {"ωB97M-V": 26.1, "PBE0-D3(BJ)": 30.1, "r²SCAN-D4": 30.2, "LC-ωPBE-D3(BJ)": 25.8, "ωB97M-V in C-PCM": 29.4}}, "other_minima": [{"point": "intermediate 2", "what": "an adduct", "molecules": "Ge₅H₁₅O₂⁺ + Cl⁻ + 2 H₂O", "free_energy_at_25_C_kJ_per_mol": {"ωB97M-V": 4.1, "PBE0-D3(BJ)": 19.6, "r²SCAN-D4": 23.1, "LC-ωPBE-D3(BJ)": 9.9, "ωB97M-V in C-PCM": 5.8}, "energy_without_thermal_terms_by_ωB97M-V_kJ_per_mol": -54.6, "centre": "Ge2", "centre's_charge": 0.36, "centre's_neighbours": [{"atoms": "Ge2–O5", "group": "OH(Ge), which leaves", "length_ang": 2.063, "bond_order": 0.43, "charge": -0.77, "hydrogen_bonds_accepted": 0}, {"atoms": "Ge2–Ge1", "group": "GeH₃", "length_ang": 2.447, "bond_order": 0.96, "charge": 0.3, "angle_from_the_leaving_atom": 95}, {"atoms": "Ge2–Ge3", "group": "GeH₃", "length_ang": 2.446, "bond_order": 0.97, "charge": 0.3, "angle_from_the_leaving_atom": 98}, {"atoms": "Ge2–Ge4", "group": "GeH₃", "length_ang": 2.447, "bond_order": 0.97, "charge": 0.31, "angle_from_the_leaving_atom": 94}, {"atoms": "Ge2–O9", "group": "OH₂", "length_ang": 2.465, "bond_order": 0.19, "charge": -0.75, "hydrogen_bonds_accepted": 0, "angle_from_the_leaving_atom": 177}]}], "ways_into_side_wells": [{"from": "the reactants' complex", "to": "intermediate 2", "point": "held point 3", "what": "No lower saddle was found for this part, in which Ge2–O9 forms. In its place this is the structure relaxed with Ge2–O9 held apart, from which DFT falls to the bonded side when it's let go.", "force_left_on_that_bond_eV_per_ang": 0.06, "free_energy_at_25_C_kJ_per_mol": {"ωB97M-V": 11.1, "PBE0-D3(BJ)": 23.3, "r²SCAN-D4": 29.2, "LC-ωPBE-D3(BJ)": 14.1, "ωB97M-V in C-PCM": 26.9}, "energy_without_thermal_terms_by_ωB97M-V_kJ_per_mol": -42.8, "centre": "Ge2", "centre's_charge": 0.37, "centre's_neighbours": [{"atoms": "Ge2–O5", "group": "OH(Ge), which leaves", "length_ang": 1.954, "bond_order": 0.56, "charge": -0.75, "hydrogen_bonds_accepted": 0}, {"atoms": "Ge2–Ge1", "group": "GeH₃", "length_ang": 2.452, "bond_order": 0.96, "charge": 0.3, "angle_from_the_leaving_atom": 100}, {"atoms": "Ge2–Ge3", "group": "GeH₃", "length_ang": 2.451, "bond_order": 0.97, "charge": 0.29, "angle_from_the_leaving_atom": 102}, {"atoms": "Ge2–Ge4", "group": "GeH₃", "length_ang": 2.45, "bond_order": 0.97, "charge": 0.3, "angle_from_the_leaving_atom": 100}, {"atoms": "Ge2–O9", "group": "OH₂", "length_ang": 3.458, "bond_order": 0, "charge": -0.83, "hydrogen_bonds_accepted": 0, "angle_from_the_leaving_atom": 173}]}], "net_reaction": {"about": "That bond's reaction with the neutral reagent, between separate molecules in the continuum with no explicit water, each at 1 mol/L but for water, which is pure. Against eight measured equilibria, ωB97M-V's net reactions are 28 kJ/mol (109%) too favourable for the four in which HF replaces a borate's OH, and 6 (47%) off on average for the rest.", "smiles": "Cl + [GeH3][O][Ge]([GeH3])([GeH3])[GeH3] >> [Cl][Ge]([GeH3])([GeH3])[GeH3] + [OH][GeH3]", "free_energy_at_25_C_kJ_per_mol": {"ωB97M-V": -66.2, "PBE0-D3(BJ)": -69.2, "r²SCAN-D4": -64.1, "LC-ωPBE-D3(BJ)": -61.5, "ωB97M-V in C-PCM": -57.9}, "energy_without_thermal_terms_by_ωB97M-V_kJ_per_mol": -64.6}, "other_saddles_or_held_points": {"about": "These are the structures' own B3LYP-D4 energies, with no thermal terms, above the reactants' complex. None is on the paths above.", "list": [{"between": ["intermediate 2", "intermediate 1"], "is_a_saddle": true, "energy_kJ_per_mol": 29.4, "changing_bonds_ang": ["Ge–Cl 3.83", "Ge–O 3.52"]}]}, "starts_in_the_search": 11810, "doubts": ["Some of these results are doubtful; see the notes after them."], "series": ["Ge–OGeH₃, with GeH₃ or OH on the centre, in which what changes is the number of OH groups on the centre", "Ge(GeH₃)₃–OGeH₃ with each etchant"], "structures_ang": {"the separate cluster": ["Ge 2.387 -1.507 -0.501", "O 1.353 -0.585 0.665", "Ge -0.249 0.225 0.286", "Ge -0.897 1.212 2.424", "Ge -1.813 -1.510 -0.451", "Ge 0.155 1.908 -1.448", "H 3.630 -1.904 0.311", "H 1.597 -2.738 -0.983", "H 2.737 -0.577 -1.678", "H -2.254 1.930 2.282", "H 0.157 2.238 2.891", "H -1.028 0.118 3.505", "H -3.243 -0.932 -0.512", "H -1.806 -2.697 0.536", "H -1.444 -2.039 -1.852", "H -1.063 2.850 -1.552", "H 0.382 1.256 -2.827", "H 1.399 2.751 -1.096"], "the reactants' complex": ["Ge -1.697 -0.061 -1.478", "Ge -0.039 -1.437 -0.326", "Ge 2.147 -1.453 -1.423", "Ge -0.894 -3.683 0.147", "O 0.213 -0.573 1.302", "Ge 0.981 -1.283 2.803", "Cl -0.807 4.647 -1.736", "O 0.293 1.931 1.186", "O -1.959 3.066 0.661", "O 1.466 2.697 -0.970", "H -2.850 0.293 -0.515", "H -1.076 1.239 -2.019", "H -2.271 -0.870 -2.660", "H 2.041 -2.177 -2.780", "H 3.189 -2.184 -0.551", "H 2.640 -0.012 -1.672", "H -2.166 -3.608 1.015", "H 0.158 -4.542 0.875", "H -1.243 -4.356 -1.196", "H 0.042 -2.395 3.294", "H 2.360 -1.829 2.402", "H 1.063 -0.095 3.769", "H 0.239 0.887 1.232", "H -0.643 2.318 1.037", "H 0.817 2.185 0.343", "H -2.604 2.423 0.323", "H -1.680 3.594 -0.134", "H 0.771 3.314 -1.323", "H 1.511 1.964 -1.605"], "held point 1": ["Ge -2.922 1.317 1.573", "Ge -0.832 0.433 0.649", "Ge 0.608 2.176 -0.283", "Ge -0.029 -1.494 1.924", "O -1.444 -0.480 -0.951", "Ge -2.461 0.193 -2.375", "Cl 2.242 1.297 2.953", "O 0.192 -2.304 -1.590", "O 2.536 -1.016 -1.476", "O 3.732 -0.486 0.921", "H -3.316 2.644 0.898", "H -4.050 0.287 1.371", "H -2.718 1.561 3.081", "H 0.573 3.414 0.630", "H -0.023 2.551 -1.643", "H 2.055 1.722 -0.515", "H -0.974 -2.663 1.563", "H 1.411 -1.891 1.577", "H -0.165 -1.199 3.427", "H -3.137 1.410 -1.747", "H -3.405 -0.961 -2.720", "H -1.447 0.521 -3.473", "H 3.245 0.096 1.564", "H 0.178 -3.021 -0.938", "H 1.088 -1.871 -1.501", "H 2.362 -0.147 -1.868", "H 2.931 -0.813 -0.589", "H 4.570 -0.026 0.759", "H -0.801 -1.250 -1.219"], "intermediate 1": ["Ge -0.043 -1.775 1.635", "Ge -0.460 0.490 0.817", "Ge 0.862 1.821 -0.751", "Ge -2.463 1.549 1.726", "O -1.589 -0.409 -0.896", "Ge -2.653 0.450 -2.133", "Cl 0.923 1.458 2.734", "O 0.312 -1.946 -1.936", "O 2.776 -1.161 -1.050", "O 3.423 -0.115 1.443", "H -0.326 -1.776 3.152", "H -0.998 -2.773 0.951", "H 1.408 -2.228 1.403", "H 0.335 3.270 -0.665", "H 0.678 1.316 -2.196", "H 2.355 1.826 -0.388", "H -3.714 1.207 0.890", "H -2.681 1.057 3.171", "H -2.278 3.079 1.746", "H -2.475 1.946 -1.847", "H -4.081 -0.037 -1.861", "H -2.121 0.028 -3.507", "H 3.607 -0.851 2.048", "H 0.205 -2.861 -1.637", "H 1.183 -1.654 -1.563", "H 2.947 -0.782 -0.154", "H 3.104 -0.489 -1.666", "H 2.684 0.370 1.868", "H -0.919 -1.012 -1.334"], "held point 2": ["Ge -0.043 -1.776 1.638", "Ge -0.462 0.487 0.814", "Ge 0.861 1.817 -0.754", "Ge -2.462 1.551 1.728", "O -1.592 -0.410 -0.897", "Ge -2.661 0.451 -2.129", "Cl 0.922 1.446 2.733", "O 0.308 -1.935 -1.949", "O 2.770 -1.176 -1.037", "O 3.435 -0.098 1.437", "H -0.401 -1.786 3.138", "H -0.941 -2.794 0.908", "H 1.427 -2.193 1.478", "H 0.335 3.266 -0.668", "H 0.678 1.312 -2.199", "H 2.354 1.822 -0.390", "H -3.713 1.228 0.885", "H -2.687 1.045 3.167", "H -2.265 3.079 1.766", "H -2.478 1.947 -1.847", "H -4.089 -0.032 -1.847", "H -2.138 0.024 -3.505", "H 3.632 -0.828 2.044", "H 0.196 -2.854 -1.662", "H 1.178 -1.652 -1.566", "H 2.947 -0.785 -0.147", "H 3.118 -0.525 -1.664", "H 2.692 0.379 1.863", "H -0.922 -1.009 -1.338"], "the products' complex": ["Ge -1.115 0.850 2.869", "Ge -1.154 -0.996 1.273", "Ge -2.336 -0.667 -0.843", "Ge 0.553 -2.743 1.326", "O 0.819 0.417 0.062", "Ge 2.386 0.750 0.953", "Cl -2.791 -2.261 2.383", "O 1.069 -0.913 -2.281", "O -0.056 2.693 -1.153", "O 0.336 1.412 -3.551", "H -0.544 0.347 4.210", "H -0.275 2.040 2.371", "H -2.569 1.314 3.096", "H -1.933 -1.780 -1.832", "H -2.024 0.701 -1.471", "H -3.852 -0.766 -0.577", "H -0.055 -4.005 0.681", "H 0.905 -3.058 2.793", "H 1.834 -2.356 0.567", "H 2.539 2.276 1.031", "H 3.503 0.088 0.133", "H 2.221 0.100 2.333", "H 0.447 1.258 -0.309", "H 0.354 -1.564 -2.337", "H 0.982 -0.515 -1.376", "H -1.014 2.787 -1.039", "H 0.053 2.320 -2.064", "H 1.091 1.732 -4.067", "H 0.624 0.540 -3.181"], "saddle 1": ["Ge -0.602 -3.091 -0.575", "Ge -0.671 -0.962 0.611", "Ge -2.479 0.553 -0.013", "Ge -0.075 -0.955 2.976", "O 0.838 -0.044 -0.160", "Ge 2.556 -0.650 -0.030", "Cl -3.050 -2.376 1.814", "O 0.366 0.863 -2.539", "O 0.517 3.189 -1.880", "O 0.752 2.549 0.591", "H -1.892 -3.314 -1.389", "H -0.410 -4.278 0.390", "H 0.590 -3.086 -1.566", "H -1.950 1.761 -0.819", "H -3.181 1.101 1.246", "H -3.522 -0.174 -0.885", "H -1.120 -0.181 3.804", "H 1.292 -0.250 3.159", "H 0.050 -2.384 3.540", "H 2.513 -1.970 0.757", "H 3.347 0.441 0.708", "H 3.053 -0.847 -1.471", "H -0.071 2.698 1.082", "H -0.549 0.647 -2.785", "H 0.526 0.429 -1.629", "H 1.339 3.590 -2.210", "H 0.438 2.109 -2.267", "H 0.619 3.063 -0.864", "H 0.773 1.569 0.404"], "intermediate 2": ["Ge 1.041 0.201 -1.861", "Ge 0.402 -0.313 0.445", "Ge 2.110 -1.469 1.759", "Ge -1.331 0.699 1.846", "O -0.743 -1.957 -0.043", "Ge -0.208 -3.591 -0.769", "Cl -3.171 -0.650 -1.154", "O -0.006 3.507 -0.142", "O 1.717 1.715 0.928", "O -1.873 2.183 -1.703", "H 1.230 1.708 -2.093", "H 2.384 -0.511 -2.125", "H -0.013 -0.356 -2.835", "H 1.691 -2.927 2.029", "H 3.454 -1.462 1.005", "H 2.289 -0.738 3.104", "H -0.604 1.353 3.040", "H -2.179 1.765 1.138", "H -2.243 -0.424 2.376", "H -0.447 -4.615 0.343", "H 1.271 -3.372 -1.097", "H -1.106 -3.776 -1.994", "H -1.521 2.107 -2.602", "H 1.126 2.436 0.578", "H -0.671 2.991 -0.662", "H -1.607 -1.613 -0.438", "H 1.768 1.866 1.885", "H -0.523 3.957 0.543", "H -2.234 1.287 -1.502"], "held point 3": ["Ge 1.058 0.258 -1.839", "Ge 0.365 -0.494 0.389", "Ge 2.161 -1.552 1.679", "Ge -1.163 0.695 1.891", "O -0.755 -2.021 -0.094", "Ge -0.245 -3.667 -0.856", "Cl -3.260 -0.838 -1.016", "O -0.250 3.495 -0.142", "O 2.043 2.459 1.036", "O -2.015 2.003 -1.679", "H 1.215 1.782 -1.924", "H 2.411 -0.409 -2.157", "H 0.010 -0.224 -2.858", "H 1.564 -2.391 2.824", "H 3.022 -2.454 0.776", "H 3.038 -0.432 2.268", "H -0.297 1.534 2.852", "H -2.181 1.597 1.186", "H -1.899 -0.392 2.701", "H -1.590 -4.267 -1.263", "H 0.462 -4.369 0.301", "H 0.674 -3.293 -2.020", "H -1.655 1.896 -2.572", "H 1.204 2.780 0.630", "H -0.859 2.906 -0.648", "H -1.658 -1.678 -0.435", "H 1.769 2.066 1.877", "H -0.810 3.900 0.537", "H -2.359 1.110 -1.443"]}, "notes_on_the_results": {"doubts": ["The highest point of the climb is held point 1, and no saddle, so the barrier is only a rough one."]}, "run_times": ["search by a learned potential (OrbMol-v2) plus a model of solvation (29 atoms): 781 s on 32 vCPUs (AMD EPYC).", "convergence of saddles, with the descents to their ends, by B3LYP-D4 in C-PCM water, in PySCF, 6 runs (29 atoms): 447 to 4,649 s each on 16 vCPUs (AMD EPYC).", "relaxation of the lowest candidates by B3LYP-D4 in C-PCM water, in PySCF, 7 runs (29 atoms): 150 to 1,652 s each on 16 vCPUs (AMD EPYC, Intel Xeon).", "vibrations by B3LYP-D4 in C-PCM water, in PySCF, 10 runs (29 atoms): 1,081 to 2,087 s each on 32 vCPUs (AMD EPYC, Intel Xeon).", "def2-TZVPD single points in PySCF, in four functionals in SMD water, and in ωB97M-V also in C-PCM and a vacuum, 13 runs (29 atoms): 720 to 1,576 s each on 8 vCPUs (AMD EPYC, Intel Xeon).", "search by a learned potential (OrbMol-v2) plus a model of solvation, 7 runs (11 to 29 atoms): 23 to 968 s each on 16 vCPUs (AMD EPYC, Intel Xeon).", "relaxed scan of a bond by B3LYP-D4 in C-PCM water, in PySCF, 2 runs (29 atoms): 394 to 2,757 s each on 16 vCPUs (AMD EPYC).", "relaxation of the lowest candidates by B3LYP-D4 in C-PCM water, in PySCF, 2 runs (14 to 18 atoms): 72 to 352 s each on 8 vCPUs (AMD EPYC, Intel Xeon).", "vibrations by B3LYP-D4 in C-PCM water, in PySCF, 2 runs (14 to 18 atoms): 276 to 537 s each on 16 vCPUs (AMD EPYC).", "relaxation of the lowest candidates by B3LYP-D4 in C-PCM water, in PySCF, 3 runs (2 to 11 atoms): 16 to 324 s each on 4 vCPUs (AMD EPYC).", "vibrations by B3LYP-D4 in C-PCM water, in PySCF, 3 runs (2 to 11 atoms): 7 to 170 s each on 4 vCPUs (AMD EPYC).", "search by a learned potential (OrbMol-v2) plus a model of solvation, 2 runs (2 to 6 atoms): 9 to 14 s each on 4 vCPUs (AMD EPYC).", "def2-TZVPD single points in PySCF, in four functionals in SMD water, and in ωB97M-V also in C-PCM and a vacuum, 5 runs (2 to 18 atoms): 9 to 610 s each on 4 vCPUs (AMD EPYC)."]}